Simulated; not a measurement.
{"film": "Ni2Si", "face": "δ-Ni₂Si(100)", "precursor": "Ni(EtCp)2", "co_reactants": ["SiH3N(CH3)2"], "abbreviations": {"EtCpH": "1-ethylcyclopentadiene, C7H10", "EtCp": "ethylcyclopentadienyl, C7H9"}, "about": "A calculated cycle of thermal atomic layer deposition (ALD), in growth on one face of the film itself, so it says nothing of nucleation on another material. Its values are calculated, and use a measurement only where they say so. The precursor and the process may never have been tried, and volatility wasn't calculated. * marks an adsorbed species, (g) a gas and (s) a solid. Formulas show which atoms are joined, and no multiple bonds.", "caveat": "In rev-vdW-DF2's tests of this slab with Cl, CO and an adatom, a finer k-mesh than the energies' moved an energy of adsorption by up to 0.007 eV (0.5%), a wider cell (where the site was the same) by 0.009 eV (0.7%), and more held layers by 0.07 eV (5.0%), where the percentages are of those energies' mean size. The film is taken to be this form of the crystal, though it may grow in another, or be amorphous.", "series": ["Thermal ALD on δ-Ni₂Si(100) with SiH3N(CH3)2, in which the metal's precursor changes", "Thermal ALD on δ-Ni₂Si(100) from Ni(EtCp)2, in which the co-reactant changes", "Thermal ALD from Ni(EtCp)2 and SiH3N(CH3)2, in which the film or its face changes"], "conditions": "Ni(EtCp)2 at 10 Pa for 2 s, then SiH3N(CH3)2 at 100 Pa for 10 s, each followed by 5 s in vacuum.", "method": {"slab": "The slab was cut from the crystal at rev-vdW-DF2's lattice (a = 5.016, b = 3.715, c = 7.040 Å), and is 6.9 Å thick, with its lowest 44% of atoms held and Ni outermost. In rev-vdW-DF2 it had the lowest surface energy, by only 1 to 3%, of 57 endings of 9 low-index faces that aren't polar, each in its smallest cell, at chemical potentials midway between those of the film's equilibria with its two neighbouring solids.", "dft": "Plane-wave PAW DFT in our DFT code. Each adsorbed fragment and each step was calculated alone on a slab about 11 to 14 Å wide. Learned potentials proposed poses and paths, and rev-vdW-DF2 gave the structures and the adsorbates' harmonic vibrations. r²SCAN+rVV10, optB88-vdW and RPBE are single points on those. optB88-vdW is close kin to rev-vdW-DF2, so their agreement shows little. RPBE has no dispersion, and can leave a molecule unbound on those structures, which acts as a false barrier to its landing, so its kinetics means little for bulky precursors.", "network": "The steps were listed by rule: the loss of each ligand, the scissions of small fragments, chosen transfers of H and of ligands, and the ways to volatile products. A step outside that list may be faster. A metal complex or silane that any of our cycles doses is taken only in the pose in which it lands, even where a step makes it on the face. Some have a form that is lower by 0.2 to about 2 eV, so such a step can be far too slow. A larger ligand breaks down only by the one or two routes that a rough search with the learned potential PET-MAD found easiest, and takes H in one order. That choice matters: for one Ru precursor, adding other cycles' carbon fragments cut the growth 7 to 600 times, and the precursor's own deposition thousands of times.", "rates": "Harmonic transition-state theory, on the adsorbates' own modes less a saddle's lowest, with those under 50 cm⁻¹ raised to that, and ideal gases with their full entropy. There's no tunnelling, and equivalent paths count once. Diffusion and a molecule's landing in its adsorbed state are assumed to have no barrier. An atom joins or leaves a solid, with no barrier, as a bare adatom. On a flat face a lone one usually lies well above the solid, so the last ligand may leave more easily at a real step or island. A metal atom can also do so with one of the face's O, as at a kink, and in a further run with one halogen. Either can give etching, which may or may not be real. Where DFT's layers of a compound film's own elements, or of Al or Zn, gather into islands, atoms also pass straight between those and the solids, which can speed etching as well as growth, though a step's values are a lone adatom's. Other atoms first have to leave theirs.", "simulation": "Our own mean-field rate equations, with 15 sites a nm² and nothing fitted to measurements, ran from the clean face for up to 100 cycles. Residues can go on building up for thousands, so even a growth that isn't marked as still changing may later fall, or stop. By-products never return, one with a metal, Si or B but no C or H leaves no faster than its vapour pressure in that functional allows (where it isn't also a reactant, and the calculated solids and 100 Pa of O2 can make it up; RPBE's is often many powers of ten above the others', and can give false etching), and the face keeps its structure. In a cycle, residues stay on top and block the face, and a solid that their chemical potentials favour is only noted. The precursor was also run by itself, on the steps that all its cycles on this face share, and once more with its metal's carbides, nitrides, oxides and phosphides free to grow and one atomic layer of the film within reach. Any carbon of its own can also become graphite, with no barrier, in a third such run, and in no other. In those three its own O, and its N except on a nitride, are crowded as its other fragments are. No other solid has a surface of its own, so the model can miss the growth of an oxide that ends a real window. The cycles ended sooner only where they repeated exactly, or were very slow to integrate. Any others are marked as still changing if their deposit varied by over 5% plus 0.005 atoms a nm² in the last 30, unless they swing. A swing's mean can depend on the time steps. The metal and each calculated compound of the film's two elements can grow, with no barrier to nucleation or to mixing, though a bare metal atom reaches a compound only through its pure solid, and one atomic layer of the earlier film can react in each cycle, or in the whole of a reactant's run by itself. Many windows rest on that depth. Si or B that nothing takes up stays adsorbed, so its dose limits itself by assumption. Bare foreign adatoms that are under 1e-20 a site name no solid, unless the face also holds islands of them, or bare carbon chains.", "crowding": "A fragment's binding weakens as in DFT's layers of it, or of one with the same two or more atoms other than H, and steeply beyond the densest, which a small cell can make too sharp for a large ligand. Any other, and NH3, is raised by the layer's spreading pressure times its van der Waals footprint, and if it's volatile by at most its binding. Any attraction in DFT's layers is left out, unless single atoms gather into islands. A gas with a calculated vapour pressure counts as volatile above 1e-4 Pa, a sharp switch that can itself start or stop the growth. Only this cycle's own layers lend their curves, so another cycle on this face may crowd the same fragment differently. A molecule that may lie on top of the layer takes almost no room, so one that evaporates slowly can pile up past a layer. A metal complex's saddle is raised as its reactants are, and any other by the mean of its two sides. There are no hydrogen bonds between unlike species, so NH3 and H2O are hindered too much. In 5678 of our rev-vdW-DF2 calculations of a fragment or a saddle in a layer of another, made after this rule was chosen, the mean rise was 0.52 eV, and 0.80 eV by this rule, whose mean error was 0.50 eV (77% of the rises' mean size). 40% of those layers were of O, CO, Cl or F, and 75% on pure metals. A full layer can jam, since a step's products need their whole size in it, which can give a false lack of growth. Growth can be very sensitive to those sizes: making one residue 7% smaller cut one cycle's a hundredfold, and giving fragments that differ only in H their own sizes, in place of one, moved some onsets by over 200 K, in several functionals alike. The model also assumes that H crowds only H, that bare metal atoms crowd only each other, that a co-reactant's own O, N, halogen, Si, B, Al or Zn species crowd only each other (but for O beside a halide or oxide precursor), and that all the rest crowd each other. In DFT's layers those groups do crowd each other. The assumption stands in for a real layer's defects and for reactions on top of it, so the groups' amounts can add up to more than a real face holds. One further run has a single group. Where a layer was calculated in two cells, and its lone fragment binds more strongly in the wider one than in the narrower, that gain is left out, as is any smaller repulsion."}, "checks_against_measurements": ["This model missed our pass mark against published processes (70% of each outcome right, and temperatures within 50 K, better than guessing their median and 75% in order). So did an earlier version, whose cases guided its changes. It ran at its own doses, on flat faces, and is fitted to no case, but wasn't built blind to any. Growth counted, self-limited or not, at any temperature that the paper tried, unless one foreign solid stayed favoured. The figures are rev-vdW-DF2's. Its new cases are too few for a pass. Of 6 processes that grew the metal, it grew it in 3, but all of those are just old cases with one more dose. In 6 that grew an oxide or a nitride, it grew no metal, but nothing else either. For 7 precursors, its temperatures of decomposition were a mean 219 K from the published ones (42% of the absolute temperature; +162 K with its sign), or 120 K (23%; +40 K) if their carbon can become graphite, against 85 K for guessing their median. Many of the published ones are only upper bounds, and one is disputed. On the old cases, which are no test of the changes, it grew the metal in 19 of the 24 that did (RPBE in 4, and rev-vdW-DF2 in 2 if every adsorbate crowds every other), and wrongly in 3 of the 11 that didn't. It was off by 78 K (16%; +58 K) in 18 lowest reported temperatures of growth, against 47 K for guessing, and by 267 K (50%; +255 K) in 8 of decomposition, or 126 K (24%; +37 K) with graphite, against 86 K. Temperatures outside 50 to 650 °C count as those ends, and without graphite 9 of the 15 precursors didn't decompose below 650 °C. Most of the processes that grew the metal burn the ligands of Ru, Rh or Ir, and none confirms the model's growth from a chloride, or of a silicide or an aluminide.", "Against the tabulated enthalpies of 26 whole reactions of 12 precursors (halides, carbonyls and RuO₄), for each molecule of precursor, the mean absolute error was 1.57 eV (47% of the mean size) in rev-vdW-DF2, 1.59 (47%) in r²SCAN+rVV10, 1.94 (57%) in optB88-vdW and 1.76 (52%) in RPBE. Every one was too far uphill in every method, so the methods' spread doesn't show this error. VASP repeated three of them in all but RPBE, and was a further 0.05 to 0.36 eV uphill (2% to 13% of the error). In rev-vdW-DF2, 93 differences between them of over 0.3 eV (5.1 on average) were 15% off, and 95% had the right sign. So rev-vdW-DF2 missed our pass mark (0.5 eV and 15%). For 3 that burn two precursors' ligands, the mean absolute error was 5.53 eV (8.9% of the mean size) in rev-vdW-DF2, 4.46 (7.1%) in r²SCAN+rVV10, 5.67 (9.1%) in optB88-vdW and 4.88 (7.8%) in RPBE. So rev-vdW-DF2 missed our pass mark (the same).", "Against 15 barriers of small molecules on Ru, Rh, Ir and NiAl, derived from measurements (three are those of functionals that match molecular beams, one of them RPBE), the mean absolute error was 0.41 eV (46% of the mean size) in rev-vdW-DF2, 0.50 (55%) in r²SCAN+rVV10, 0.35 (39%) in optB88-vdW and 0.16 (18%) in RPBE. On average rev-vdW-DF2 put the 7 from the gas 0.56 eV (77%) too low, the 5 splittings on the surface 0.29 eV (31%) too low and the 3 recombinations 0.28 eV (22%) too high. In rev-vdW-DF2, 29 differences between them of over 0.2 eV (0.87 on average) were 58% off, and 86% had the right sign. So rev-vdW-DF2 missed our pass mark (0.2 eV and 25%, with differences under 50% off and 85% right in sign). RPBE met it. Trends between faces are barely tested. No measured case had a halogen, a precursor or a large ligand, or was on Mo or a silicide.", "Against 9 binding energies of H, O and small molecules on Ru, Rh and Ir, derived from measurements, the mean absolute error was 0.33 eV (29% of the mean size) in rev-vdW-DF2, 0.49 (43%) in r²SCAN+rVV10, 0.33 (29%) in optB88-vdW and 0.29 (25%) in RPBE. In rev-vdW-DF2, all of them were too strong. RPBE's error is mostly that of NH₃ and two alkanes, which it binds too weakly or not at all. In rev-vdW-DF2, 7 differences between them of over 0.2 eV (0.61 on average) were 25% off, and 100% had the right sign. So rev-vdW-DF2 missed our pass mark (0.2 eV and 25%, with differences under 50% off and 85% right in sign). Trends between faces are barely tested. No measured case had a halogen, a precursor or a large ligand, or was on Mo or a compound."], "this_network": {"fragments": 86, "steps": {"with a saddle": 122, "with an estimated top": 2}, "layers": 16}, "how_steps_are_given": "Each functional's list is the reaction energy and the barrier (electronic, in eV), and log10 of the rate constant per second at 200, 300 and 400 °C. All are for the bare face, and count from reactants that lie apart, so crowding changes them. A rate is the constant times each reactant's coverage, and a landing's is for one site at its dose's pressure. The bonds and the prefactor are rev-vdW-DF2's, and the prefactor goes with the electronic barrier at 300 °C. The lists of fastest steps rank only scissions, chosen transfers and desorption, and not additions or most other reverse steps, which may be faster.", "cycle": {"simulation": "rev-vdW-DF2's at 250 °C", "outcome": "unlimited growth, off the film's composition, with solid C favoured", "its last cycle's balance for each Ni atom, to two figures, without traces but with side reactions, which an endless supply of gas can make huge": "Ni(EtCp)2(g) + 2 SiH3N(CH3)2(g) → NiSi2(s) + 0.62 cyclo[C(CHCH3)CHCHCHCH](g) + 1.4 cyclo[C(CCH2)CHCHCHCH](g) + 0.34 CH3NCH2(g) + 0.43 CH3CCH(g) + 1.7 HCN(g) + 8.7 H2(g)", "route": "One closed route along that cycle's net flows, for one unit of NiSi2. Others run beside it, so its net reaction needn't be the balance. It builds more of a large ligand than it takes up, by running that ligand's breakdown backwards. That is unlikely to be real, as the listed steps can make few other large molecules.", "net": {"reaction": "Ni(EtCp)2(g) + 2 SiH3N(CH3)2(g) → NiSi2(s) + 2 cyclo[C(CHCH3)CHCHCHCH](g) + 2/7 cyclo[C(CCH2)CHCHCHCH](g) + 2 HCN(g) + 57/7 H2(g)", "electronic energy, and free energy at 200, 300 and 400 °C with each gas at 1 bar, in eV": {"rev-vdW-DF2": [6.09, -1.1, -2.3, -3.52], "r²SCAN+rVV10": [7.35, 0.17, -1.03, -2.25], "optB88-vdW": [6.18, -1.01, -2.2, -3.42], "RPBE": [5.34, -1.85, -3.05, -4.26]}, "agreement": "The functionals agree on the sign at 300 °C, where they differ by up to 2.02 eV, or 94% of its mean size.", "by_other_methods": {"about": "Enthalpy at 298 K, partly from measurement. The gases and the solid's free atoms are in each method, in Gaussians, with rev-vdW-DF2's vibrations. The atoms condense by their elements' measured enthalpies of sublimation (CRC Handbook, 2000), and a compound forms from its elements in rev-vdW-DF2. It has no spin–orbit coupling, whose lowering of a heavy atom would put deposition further downhill. No rate or simulation uses it. Against the tabulated enthalpies of 12 reductions of gaseous halides and oxides by H₂, the mean absolute error was 0.46 eV (20% of the mean size) in ωB97M-V, 0.55 (23%) in ωB97M(2) and 0.35 (15%) in CCSD(T). So ωB97M-V missed our pass mark (0.5 eV and 15%). On the 26 reactions by which the slabs' methods were checked, the mean absolute error was 0.72 eV (21% of the mean size) in ωB97M-V, 0.85 (25%) in ωB97M(2) and 0.32 (9.4%) in CCSD(T). On the 3 that burn ligands, the mean absolute error was 1.68 eV (2.7% of the mean size) in ωB97M-V, 1.68 (2.7%) in ωB97M(2) and 0.32 (2.1%) in CCSD(T) (on the 1 that gave a value). No scored case had Rh or Ir. The double hybrid ωB97M(2) can break down on Ni and Co complexes: it gives 4.0 eV for Ni(CO)4 → Ni + 4 CO, over twice CCSD(T)'s 1.9. No scored case had Co.", "enthalpy_at_25_°C_eV": {"ωB97M-V": 5.46, "ωB97M(2)": 6.12}}}, "doses": [{"dose": "Ni(EtCp)2", "sum": "Ni(EtCp)2(g) + 2/7 CHCHC* + 2/7 CHCC* + 2 Si* → NiSi2(s) + 2 cyclo[C(CHCH3)CHCHCHCH](g) + 2/7 cyclo[C(C)CHCHCHCH]* + 6/7 H2(g)", "steps": [{"step": "Ni(EtCp)2(g) → Ni(EtCp)2*", "rev-vdW-DF2": [-2.1, 0.0, 3.7, 3.7, 3.6], "r²SCAN+rVV10": [-2.01, 0.0, 3.7, 3.7, 3.6], "optB88-vdW": [-2.1, 0.0, 3.7, 3.7, 3.6], "RPBE": [-0.35, 0.0, 0.2, -0.3, -0.6]}, {"step": "Ni(EtCp)2* → Ni(cyclo[C(CHCH3)CHCHCHCH])(EtCp)* + H*", "rev-vdW-DF2": [-2.4, 0.61, 7.2, 8.1, 8.8], "r²SCAN+rVV10": [-2.62, 0.62, 7.2, 8.1, 8.8], "optB88-vdW": [-2.1, 0.68, 6.5, 7.6, 8.3], "RPBE": [-1.24, 0.57, 7.6, 8.5, 9.1], "bonds_at_the_saddle": "C–H 1.54 Å", "log10_prefactor": 13.5}, {"step": "Ni(cyclo[C(CHCH3)CHCHCHCH])(EtCp)* → Ni(EtCp)* + cyclo[C(CHCH3)CHCHCHCH]*", "rev-vdW-DF2": [-0.22, 7.1, 8.1, 8.8], "r²SCAN+rVV10": [-0.23, 0.54, 7.2, 8.2, 8.8], "optB88-vdW": [-0.23, 0.56, 7.0, 8.0, 8.7], "RPBE": [-0.38, 0.69, 5.6, 6.8, 7.7], "bonds_at_the_saddle": "Ni–C 2.34 Å", "log10_prefactor": 12.9}, {"step": "Ni(EtCp)* → Ni(cyclo[C(CHCH3)CHCHCHCH])* + H*", "rev-vdW-DF2": [-0.26, 0.24, 11.2, 11.5, 11.7], "r²SCAN+rVV10": [-0.21, 0.28, 10.7, 11.1, 11.4], "optB88-vdW": [-0.26, 0.27, 10.8, 11.2, 11.5], "RPBE": [-0.14, 0.32, 10.2, 10.7, 11.0], "bonds_at_the_saddle": "C–H 1.55 Å", "log10_prefactor": 13.5}, {"step": "Ni(cyclo[C(CHCH3)CHCHCHCH])* → Ni* + cyclo[C(CHCH3)CHCHCHCH]*", "rev-vdW-DF2": [0.54, 0.96, 3.2, 4.9, 6.2], "r²SCAN+rVV10": [0.65, 1.02, 2.5, 4.4, 5.7], "optB88-vdW": [0.52, 0.91, 3.7, 5.4, 6.6], "RPBE": [0.48, 0.91, 3.8, 5.4, 6.6], "bonds_at_the_saddle": "Ni–C 2.69 Å", "log10_prefactor": 13.4}, {"step": "cyclo[C(CHCH3)CHCHCHCH]* → cyclo[C(CHCH3)CHCHCHCH](g)", "times": "2", "rev-vdW-DF2": [2.7, 2.7, -9.8, -4.8, -1.4], "r²SCAN+rVV10": [2.99, 2.99, -12.9, -7.4, -3.6], "optB88-vdW": [2.57, 2.57, -8.4, -3.7, -0.4], "RPBE": [1.12, 1.12, 7.0, 9.0, 10.4], "log10_prefactor": 18.9}, {"step": "CHCHC* + H* → CHCHCH*", "times": "2/7", "rev-vdW-DF2": [-0.21, 0.43, 8.6, 9.4, 10.0], "r²SCAN+rVV10": [-0.17, 0.46, 8.3, 9.2, 9.8], "optB88-vdW": [-0.32, 0.44, 8.4, 9.3, 9.9], "RPBE": [-0.3, 0.49, 7.9, 8.9, 9.5], "bonds_at_the_saddle": "C–H 1.74 Å", "log10_prefactor": 13.2}, {"step": "CHCHCH* + CHCC* → CHCHCHC(C)CH*", "times": "2/7", "rev-vdW-DF2": [-0.38, 1.14, 0.6, 2.7, 4.1], "r²SCAN+rVV10": [-0.11, 1.36, -1.7, 0.8, 2.5], "optB88-vdW": [-0.52, 1.12, 0.9, 2.9, 4.3], "RPBE": [-0.34, 1.23, -0.3, 1.9, 3.5], "bonds_at_the_saddle": "C–C 2.17 Å", "log10_prefactor": 12.7}, {"step": "CHCHCHC(C)CH* → cyclo[C(C)CHCHCHCH]*", "times": "2/7", "rev-vdW-DF2": [-0.78, 0.8, 5.1, 6.5, 7.5], "r²SCAN+rVV10": [-0.78, 0.84, 4.7, 6.1, 7.2], "optB88-vdW": [-0.65, 3.4, 5.1, 6.3], "RPBE": [-0.85, 0.95, 3.6, 5.2, 6.4], "bonds_at_the_saddle": "C–C 2.11 Å", "log10_prefactor": 13.6}, {"step": "2 H* → H2*", "times": "6/7", "rev-vdW-DF2": [-0.04, 0.4, 9.3, 10.1, 10.7], "r²SCAN+rVV10": [-0.05, 0.37, 9.7, 10.4, 10.9], "optB88-vdW": [-0.09, 0.4, 9.4, 10.2, 10.7], "RPBE": [-0.01, 0.47, 8.7, 9.6, 10.2], "bonds_at_the_saddle": "H–H 1.59 Å", "log10_prefactor": 13.7}, {"step": "H2* → H2(g)", "times": "6/7", "rev-vdW-DF2": [0.58, 0.58, 9.0, 9.9, 10.6], "r²SCAN+rVV10": [0.73, 0.73, 7.4, 8.6, 9.5], "optB88-vdW": [0.52, 0.52, 9.7, 10.5, 11.1], "RPBE": [0.37, 0.37, 11.2, 11.7, 12.1], "log10_prefactor": 15.0}, {"step": "Ni* → Ni(s)", "reaction_energy_eV": {"rev-vdW-DF2": -0.06, "r²SCAN+rVV10": -0.2, "optB88-vdW": -0.02, "RPBE": 0.08}}, {"step": "1/2 Ni(s) + Si* → 1/2 NiSi2(s)", "times": "2", "reaction_energy_eV": {"rev-vdW-DF2": -0.05, "r²SCAN+rVV10": -0.16, "optB88-vdW": -0.03, "RPBE": 0.04}}]}, {"dose": "SiH3N(CH3)2", "sum": "2 SiH3N(CH3)2(g) + 2/7 cyclo[C(C)CHCHCHCH]* → 2/7 cyclo[C(CCH2)CHCHCHCH](g) + 2/7 CHCHC* + 2 HCN(g) + 2/7 CHCC* + 51/7 H2(g) + 2 Si*", "steps": [{"step": "SiH3N(CH3)2(g) → SiH3N(CH3)2*", "times": "2", "rev-vdW-DF2": [-2.26, 0.0, 5.0, 4.9, 4.9], "r²SCAN+rVV10": [-2.56, 0.0, 5.0, 4.9, 4.9], "optB88-vdW": [-2.16, 0.0, 5.0, 4.9, 4.9], "RPBE": [-1.14, 0.0, 5.0, 4.9, 4.9]}, {"step": "SiH3N(CH3)2* → SiH2N(CH3)2* + H*", "times": "2", "rev-vdW-DF2": [-0.45, 0.16, 12.8, 13.0, 13.1], "r²SCAN+rVV10": [-0.59, 0.13, 13.0, 13.1, 13.1], "optB88-vdW": [-0.29, 0.18, 12.6, 12.8, 13.0], "RPBE": [-0.5, 0.07, 13.0, 13.1, 13.1], "bonds_at_the_saddle": "Si–H 2.03 Å", "log10_prefactor": 14.4}, {"step": "SiH2N(CH3)2* → SiHN(CH3)2* + H*", "times": "2", "rev-vdW-DF2": [0.24, 0.25, 11.1, 11.5, 11.8], "r²SCAN+rVV10": [0.31, 0.31, 10.3, 11.0, 11.4], "optB88-vdW": [0.25, 0.27, 10.9, 11.4, 11.7], "RPBE": [0.19, 0.21, 11.6, 11.9, 12.2], "bonds_at_the_saddle": "Si–H 2.30 Å", "log10_prefactor": 13.8}, {"step": "SiHN(CH3)2* → SiN(CH3)2* + H*", "times": "2", "rev-vdW-DF2": [0.23, 0.27, 10.9, 11.4, 11.7], "r²SCAN+rVV10": [0.28, 0.32, 10.4, 11.0, 11.4], "optB88-vdW": [0.25, 0.3, 10.6, 11.1, 11.5], "RPBE": [0.18, 0.22, 11.4, 11.8, 12.1], "bonds_at_the_saddle": "Si–H 2.37 Å", "log10_prefactor": 13.8}, {"step": "SiN(CH3)2* → N(CH3)2* + Si*", "times": "2", "rev-vdW-DF2": [0.08, 0.84, 3.6, 5.1, 6.2], "r²SCAN+rVV10": [0.2, 0.92, 2.7, 4.3, 5.5], "optB88-vdW": [0.08, 0.84, 3.6, 5.1, 6.1], "RPBE": [0.29, 1.18, -0.1, 2.0, 3.6], "bonds_at_the_saddle": "N–Si 2.71 Å", "log10_prefactor": 12.5}, {"step": "N(CH3)2* → CH3NCH2* + H*", "times": "2", "rev-vdW-DF2": [0.38, 0.81, 6.6, 7.8, 8.7], "r²SCAN+rVV10": [0.4, 0.86, 6.0, 7.4, 8.3], "optB88-vdW": [0.43, 0.85, 6.1, 7.5, 8.4], "RPBE": [0.11, 0.67, 8.0, 9.0, 9.7], "bonds_at_the_saddle": "C–H 1.65 Å", "log10_prefactor": 14.9}, {"step": "CH3NCH2* → CH3NCH* + H*", "times": "2", "rev-vdW-DF2": [-0.01, 0.39, 9.4, 9.8, 10.2], "r²SCAN+rVV10": [-0.08, 0.33, 10.0, 10.4, 10.6], "optB88-vdW": [0.08, 0.52, 8.0, 8.7, 9.3], "RPBE": [0.12, 7.8, 8.5, 9.1], "bonds_at_the_saddle": "C–H 1.54 Å", "log10_prefactor": 13.3}, {"step": "CH3NCH* → CH3NC* + H*", "times": "2", "rev-vdW-DF2": [0.29, 1.0, 4.3, 6.0, 7.1], "r²SCAN+rVV10": [0.24, 0.94, 4.8, 6.4, 7.5], "optB88-vdW": [0.36, 1.13, 2.8, 4.7, 6.1], "RPBE": [0.28, 1.12, 2.9, 4.8, 6.2], "bonds_at_the_saddle": "C–H 1.58 Å", "log10_prefactor": 14.7}, {"step": "CH3NC* → CH2NC* + H*", "times": "2", "rev-vdW-DF2": [0.57, 0.99, 3.4, 5.0, 6.1], "r²SCAN+rVV10": [0.59, 1.02, 3.1, 4.7, 5.9], "optB88-vdW": [0.58, 1.05, 2.7, 4.4, 5.6], "RPBE": [0.66, 1.1, 2.2, 4.0, 5.3], "bonds_at_the_saddle": "C–H 1.61 Å", "log10_prefactor": 13.7}, {"step": "CH2NC* → CN* + CH2*", "times": "6/7", "rev-vdW-DF2": [-0.3, 0.73, 5.4, 6.7, 7.6], "r²SCAN+rVV10": [-0.47, 0.68, 6.0, 7.2, 8.0], "optB88-vdW": [-0.3, 0.79, 4.8, 6.2, 7.1], "RPBE": [-0.28, 0.82, 4.5, 6.0, 7.0], "bonds_at_the_saddle": "N–C 1.92 Å", "log10_prefactor": 13.1}, {"step": "cyclo[C(C)CHCHCHCH]* + CH2* → cyclo[C(CCH2)CHCHCHCH]*", "times": "2/7", "rev-vdW-DF2": [-0.8, 0.48, 7.5, 8.4, 9.1], "r²SCAN+rVV10": [-0.7, 0.54, 6.9, 8.0, 8.7], "optB88-vdW": [-0.8, 0.53, 7.1, 8.1, 8.8], "RPBE": [-0.77, 0.64, 5.9, 7.1, 8.0], "bonds_at_the_saddle": "C–C 2.07 Å", "log10_prefactor": 12.7}, {"step": "cyclo[C(CCH2)CHCHCHCH]* → cyclo[C(CCH2)CHCHCHCH](g)", "times": "2/7", "rev-vdW-DF2": [3.0, 3.0, -12.3, -6.8, -3.0], "r²SCAN+rVV10": [3.34, 3.34, -15.9, -9.8, -5.6], "optB88-vdW": [2.8, 2.8, -10.2, -5.1, -1.6], "RPBE": [1.36, 1.36, 5.2, 7.6, 9.3], "log10_prefactor": 19.5}, {"step": "CH2NC* → CHNC* + H*", "times": "8/7", "rev-vdW-DF2": [0.46, 0.74, 6.0, 7.2, 8.0], "r²SCAN+rVV10": [0.54, 0.83, 5.1, 6.4, 7.3], "optB88-vdW": [0.6, 0.87, 4.7, 6.0, 7.0], "RPBE": [0.56, 0.9, 4.3, 5.8, 6.8], "bonds_at_the_saddle": "C–H 1.78 Å", "log10_prefactor": 13.7}, {"step": "CHNC* → CN* + CH*", "times": "8/7", "rev-vdW-DF2": [-0.5, 0.73, 5.5, 6.9, 7.8], "r²SCAN+rVV10": [-0.76, 0.5, 8.0, 8.9, 9.6], "optB88-vdW": [-0.57, 0.71, 5.8, 7.1, 8.0], "RPBE": [-0.42, 0.85, 4.3, 5.8, 6.9], "bonds_at_the_saddle": "N–C 1.90 Å", "log10_prefactor": 13.3}, {"step": "CH* → C* + H*", "times": "4/7", "rev-vdW-DF2": [0.66, 1.14, 2.7, 4.7, 6.0], "r²SCAN+rVV10": [0.6, 1.11, 3.1, 5.0, 6.3], "optB88-vdW": [0.8, 1.27, 1.4, 3.6, 5.1], "RPBE": [0.64, 1.18, 2.4, 4.4, 5.8], "bonds_at_the_saddle": "C–H 1.90 Å", "log10_prefactor": 14.7}, {"step": "CH2* + C* → CH2C*", "times": "4/7", "rev-vdW-DF2": [-1.15, 0.48, 7.7, 8.6, 9.2], "r²SCAN+rVV10": [-1.08, 0.54, 7.1, 8.1, 8.8], "optB88-vdW": [-1.16, 0.51, 7.4, 8.3, 9.0], "RPBE": [-1.15, 0.53, 7.1, 8.1, 8.8], "bonds_at_the_saddle": "C–C 2.05 Å", "log10_prefactor": 12.8}, {"step": "CH2C* → CHC* + H*", "times": "4/7", "rev-vdW-DF2": [0.62, 1.16, 2.7, 4.7, 6.1], "r²SCAN+rVV10": [0.65, 1.19, 2.5, 4.5, 5.9], "optB88-vdW": [0.6, 1.17, 2.6, 4.6, 6.0], "RPBE": [0.57, 1.16, 2.7, 4.7, 6.1], "bonds_at_the_saddle": "C–H 1.68 Å", "log10_prefactor": 14.9}, {"step": "CHC* → C2* + H*", "times": "2/7", "rev-vdW-DF2": [0.34, 0.85, 4.5, 5.9, 6.9], "r²SCAN+rVV10": [0.3, 0.81, 4.9, 6.2, 7.1], "optB88-vdW": [0.47, 0.99, 3.0, 4.6, 5.8], "RPBE": [0.39, 3.3, 4.9, 6.0], "bonds_at_the_saddle": "C–H 1.72 Å", "log10_prefactor": 13.4}, {"step": "CHC* + CH* → CHCHC*", "times": "2/7", "rev-vdW-DF2": [-1.14, 0.81, 4.1, 5.6, 6.7], "r²SCAN+rVV10": [-1.21, 0.79, 4.3, 5.8, 6.8], "optB88-vdW": [-1.05, 0.87, 3.5, 5.1, 6.2], "RPBE": [-1.13, 0.87, 3.4, 5.1, 6.2], "bonds_at_the_saddle": "C–C 2.08 Å", "log10_prefactor": 12.7}, {"step": "CN* + H* → HCN*", "times": "2", "rev-vdW-DF2": [0.21, 0.71, 5.7, 7.1, 8.0], "r²SCAN+rVV10": [0.29, 0.7, 5.9, 7.2, 8.1], "optB88-vdW": [0.2, 0.74, 5.4, 6.8, 7.8], "RPBE": [0.25, 0.76, 5.3, 6.7, 7.7], "bonds_at_the_saddle": "C–H 1.58 Å", "log10_prefactor": 13.3}, {"step": "HCN* → HCN(g)", "times": "2", "rev-vdW-DF2": [1.32, 1.32, 2.8, 5.1, 6.8], "r²SCAN+rVV10": [1.52, 1.52, 0.7, 3.4, 5.3], "optB88-vdW": [1.23, 1.23, 3.7, 5.9, 7.4], "RPBE": [0.69, 0.69, 9.5, 10.6, 11.5], "log10_prefactor": 16.7}, {"step": "C2* + CH* → CHCC*", "times": "2/7", "rev-vdW-DF2": [-0.44, 1.0, 2.6, 4.4, 5.8], "r²SCAN+rVV10": [-0.44, 1.04, 2.2, 4.1, 5.5], "optB88-vdW": [-0.47, 1.01, 2.5, 4.4, 5.7], "RPBE": [-0.47, 1.04, 2.1, 4.1, 5.5], "bonds_at_the_saddle": "C–C 2.07 Å", "log10_prefactor": 13.2}, {"step": "2 H* → H2*", "times": "51/7", "values": "as above"}, {"step": "H2* → H2(g)", "times": "51/7", "values": "as above"}]}]}, "competing_reactions": {"fastest_steps_of_each_reactant_and_ligand": {"Ni(EtCp)2*": [{"step": "Ni(EtCp)2* → Ni(cyclo[C(CHCH3)CHCHCHCH])(EtCp)* + H*", "values": "as above"}, {"step": "Ni(EtCp)2* → Ni(EtCp)* + (EtCp)*", "note": "Its top isn't a converged saddle, but is held where a learned potential's was.", "rev-vdW-DF2": [-2.55, 0.74, 5.6, 6.7, 7.5], "r²SCAN+rVV10": [-2.76, 0.74, 5.5, 6.6, 7.5], "optB88-vdW": [-2.36, 0.83, 4.7, 5.9, 6.8], "RPBE": [-1.74, 1.31, -0.5, 1.6, 3.2], "log10_prefactor": 13.2}, {"step": "Ni(EtCp)2* + H* → Ni(EtCp)* + EtCpH*", "note": "Its top isn't a converged saddle, but is held where a learned potential's was.", "rev-vdW-DF2": [-2.79, 3.0, 4.7, 5.9], "r²SCAN+rVV10": [-2.98, 0.92, 3.5, 5.1, 6.2], "optB88-vdW": [-2.66, 1.03, 2.3, 4.1, 5.4], "RPBE": [-1.97, 1.28, -0.3, 1.9, 3.5], "log10_prefactor": 13.2}, {"step": "Ni(EtCp)2* → Ni(EtCp)2(g)", "rev-vdW-DF2": [2.1, 2.1, -2.2, 1.6, 4.2], "r²SCAN+rVV10": [2.01, 2.01, -1.2, 2.4, 5.0], "optB88-vdW": [2.1, 2.1, -2.1, 1.6, 4.3], "RPBE": [0.35, 0.35, 13.0, 13.1, 13.1], "log10_prefactor": 20.1}], "SiH3N(CH3)2*": [{"step": "SiH3N(CH3)2* → SiH2N(CH3)2* + H*", "values": "as above"}, {"step": "SiH3N(CH3)2* → N(CH3)2* + SiH3*", "rev-vdW-DF2": [-0.28, 0.89, 3.4, 5.1, 6.3], "r²SCAN+rVV10": [-0.41, 0.93, 3.0, 4.7, 6.0], "optB88-vdW": [-0.17, 0.89, 3.4, 5.1, 6.3], "RPBE": [-0.08, 1.05, 1.7, 3.7, 5.1], "bonds_at_the_saddle": "N–Si 2.17 Å", "log10_prefactor": 13.0}, {"step": "SiH3N(CH3)2* → SiH3N(CH3)2(g)", "rev-vdW-DF2": [2.26, 2.26, -4.7, -0.6, 2.3], "r²SCAN+rVV10": [2.56, 2.56, -7.9, -3.2, 0.0], "optB88-vdW": [2.16, 2.16, -3.6, 0.3, 3.0], "RPBE": [1.14, 1.14, 7.2, 9.2, 10.6], "log10_prefactor": 19.3}], "(EtCp)*": [{"step": "(EtCp)* → cyclo[C(CHCH3)CHCHCHCH]* + H*", "rev-vdW-DF2": [-0.07, 8.4, 9.2, 9.7], "r²SCAN+rVV10": [-0.08, 0.54, 8.5, 9.3, 9.8], "optB88-vdW": [0.04, 0.67, 7.2, 8.2, 8.9], "RPBE": [0.12, 0.76, 6.1, 7.3, 8.1], "bonds_at_the_saddle": "C–H 1.67 Å", "log10_prefactor": 14.0}]}, "the_precursor_alone": {"about": "One dose and purge of the precursor on the clean face at 400 °C, in rev-vdW-DF2's simulation.", "gases_given_off_less_taken_up_per_nm2": {"H2(g)": 210, "cyclo[C(CCH2)CHCHCHCH](g)": 140, "Ni(EtCp)2(g)": -71, "cyclo[C(CHCH3)CHCHCHCH](g)": 2.8, "C2H2(g)": 0.036, "CH3CCH(g)": 0.0056}, "left_on_each_nm2": {"Ni*": 3.9, "cyclo[C(C)CHCHCHCH]*": 2.5, "CHCC*": 0.48, "C2*": 0.24, "CHCHC*": 0.087}, "one_of_its_routes": "Ni(EtCp)2(g) → Ni(s) + 2 cyclo[C(CCH2)CHCHCHCH](g) + 3 H2(g)", "steps": [{"step": "Ni(EtCp)2(g) → Ni(EtCp)2*", "values": "as above"}, {"step": "Ni(EtCp)2* → Ni(cyclo[C(CHCH3)CHCHCHCH])(EtCp)* + H*", "values": "as above"}, {"step": "Ni(cyclo[C(CHCH3)CHCHCHCH])(EtCp)* → Ni(EtCp)* + cyclo[C(CHCH3)CHCHCHCH]*", "values": "as above"}, {"step": "Ni(EtCp)* → Ni(cyclo[C(CHCH3)CHCHCHCH])* + H*", "values": "as above"}, {"step": "Ni(cyclo[C(CHCH3)CHCHCHCH])* → Ni* + cyclo[C(CHCH3)CHCHCHCH]*", "values": "as above"}, {"step": "cyclo[C(CHCH3)CHCHCHCH]* → cyclo[C(CHCH2)CHCHCHCH]* + H*", "times": "2", "rev-vdW-DF2": [0.17, 0.73, 6.0, 7.1, 8.0], "r²SCAN+rVV10": [0.15, 0.69, 6.4, 7.5, 8.3], "optB88-vdW": [0.19, 0.78, 5.4, 6.7, 7.6], "RPBE": [0.21, 0.81, 5.1, 6.4, 7.4], "bonds_at_the_saddle": "C–H 1.63 Å", "log10_prefactor": 13.6}, {"step": "cyclo[C(CHCH2)CHCHCHCH]* → cyclo[C(CCH2)CHCHCHCH]* + H*", "times": "2", "rev-vdW-DF2": [0.89, 1.1, 2.6, 4.4, 5.7], "r²SCAN+rVV10": [0.88, 1.1, 2.6, 4.4, 5.7], "optB88-vdW": [1.02, 1.2, 1.5, 3.5, 4.9], "RPBE": [0.99, 1.29, 0.6, 2.7, 4.3], "bonds_at_the_saddle": "C–H 1.96 Å", "log10_prefactor": 14.0}, {"step": "cyclo[C(CCH2)CHCHCHCH]* → cyclo[C(CCH2)CHCHCHCH](g)", "times": "2", "values": "as above"}, {"step": "2 H* → H2*", "times": "3", "values": "as above"}, {"step": "H2* → H2(g)", "times": "3", "values": "as above"}, {"step": "Ni* → Ni(s)", "values": "as above"}]}, "by_thermodynamics": {"about": "Each reactant's most favourable overall reaction by itself or with the film, whatever its rate, among the calculated solids and this network's gases, by rev-vdW-DF2's free energy at 300 °C.", "Ni(EtCp)2": {"reaction": "12/7 Ni2Si(s) + Ni(EtCp)2(g) → 1/7 Ni31Si12(s) + 19/2 C(s) + 9/2 CH4(g)", "electronic energy, and free energy at 200, 300 and 400 °C with each gas at 1 bar, in eV": {"rev-vdW-DF2": [-5.95, -8.02, -8.39, -8.75], "r²SCAN+rVV10": [-5.75, -7.82, -8.19, -8.55], "optB88-vdW": [-6.09, -8.16, -8.53, -8.89], "RPBE": [-5.02, -7.09, -7.47, -7.82]}, "agreement": "The functionals agree on the sign at 300 °C, where they differ by up to 1.06 eV, or 13% of its mean size."}, "SiH3N(CH3)2": {"reaction": "SiH3N(CH3)2(g) → 1/4 Si3N4(s) + 1/4 SiC(s) + H2(g) + 7/4 CH4(g)", "electronic energy, and free energy at 200, 300 and 400 °C with each gas at 1 bar, in eV": {"rev-vdW-DF2": [-2.97, -3.84, -4.0, -4.16], "r²SCAN+rVV10": [-3.24, -4.11, -4.27, -4.43], "optB88-vdW": [-3.0, -3.87, -4.04, -4.19], "RPBE": [-2.63, -3.5, -3.66, -3.82]}, "agreement": "The functionals agree on the sign at 300 °C, where they differ by up to 0.61 eV, or 15% of its mean size."}}, "decomposition_in_the_gas": {"method": "Single points in Gaussian bases in our DFT code, on PBE0-D3(BJ) structures, for the single steps that a search with the learned potential OrbMol-v2 found likeliest. Saddles have transition-state theory's rates, and bonds that break without one a ceiling, from rejoining at every collision. The rates are for 10 Pa of the vapour in 100 Pa of N2, and are forward ones alone, so less is lost where the products rejoin. Surfaces, chains and routes of several steps aren't counted, and can be far faster. Against 5 measured rates of silanes' and aluminium alkyls' eliminations at high pressure, the rates were off by a mean factor of 18.1 in ωB97M-V, 19.8 in PBE0-D3(BJ) and 86.0 in r²SCAN-D4. As free-energy barriers, in ωB97M-V, 8 differences between them of over 0.2 eV (0.68 on average) were 29% off, and 100% had the right sign. So ωB97M-V missed our pass mark (tenfold, with differences under 50% off and 85% right in sign). No transition metal's rate was checked, nor the slowing at low pressure. These rates aren't in the simulation.", "Ni(EtCp)2": {"fastest_at_400_°C": "Ni(EtCp)2 → NiH(EtCp) + cyclo[C(CHCH3)CHCHCHCH]", "log10 of a ceiling on the calculated channels' forward rate per second at 200, 300 and 400 °C": {"ωB97M-V": [-12.8, -8.1, -4.6], "PBE0-D3(BJ)": [-11.4, -7.0, -3.7], "r²SCAN-D4": [-8.5, -4.0, -0.8], "ωB97M(2)": [-11.2, -6.0, -2.4]}}, "SiH3N(CH3)2": {"fastest_at_400_°C": "SiH3N(CH3)2 → SiHN(CH3)2 + H2", "log10 of the calculated channels' forward rate per second at 200, 300 and 400 °C": {"ωB97M-V": [-14.8, -9.8, -6.3], "PBE0-D3(BJ)": [-13.4, -8.7, -5.3], "r²SCAN-D4": [-12.9, -8.3, -4.9], "ωB97M(2)": [-15.8, -10.6, -7.0], "CCSD(T)": [-15.0, -10.0, -6.5]}}}}, "simulated_growth": {"about": "Simulated every 25 °C. Growth is the metal's atoms a nm² in the last cycle, and counts from 0.15. It's unlimited, as in chemical vapour deposition, if it's over 30 or if a dose of the precursor by itself still deposits over a quarter as much after 200 to 1,900 s of it, on the shared steps, which lack any traps or routes that this cycle's add. That deposit may then still be changing, by tenfold or more. What one reactant deposits otherwise is named at about that share, and etching is a net loss of the metal. Such rates assume an endless supply of gas. Self-limited growth needn't be saturated, since the cycle may clear the residues that stop a reactant by itself. A window is where growth is self-limited, the metal's share of the deposit is within 9 at.% of the film's, the precursor doesn't go on depositing with its residues, and no foreign solid is named. One is named only if it's favoured at the end of every dose (in unlimited growth, of the precursor's), among the elements and the incomplete set of compounds, nearly all binary, that were calculated. The face also has to hold over one atom a nm² of each of its foreign elements, even if only in whole ligands, so a solid may be favoured within a window too. Of several, the one that gains most for each of its atoms is named, though another may be more stable. Where the cycles swing, and no solid passes that test in all of them, one that passes it in over half of them is named. All four functionals put every checked deposition from a halide, a carbonyl or RuO4 too far uphill, by about half of its enthalpy's mean size, so a lack of growth, or etching, may be false even where they agree.", "doubt": "Any metal from the precursor by itself grows at this compound face's rates, though it would soon cover the face, so such growth may be false. The precursor's carbon has no sink in the model's main runs, so any that stays shuts the face, and limits the growth by assumption. A lack of deposition by the precursor alone, or a window's upper end, is therefore no sign that it's stable. In the other limit, if its carbon can also become graphite with no barrier, which may be too easy, the precursor alone first goes on depositing at 225 °C in rev-vdW-DF2. Only bare C atoms and chains become graphite, so any other fragments can jam the face, and delay that by over 100 K. Near or below the simulated amounts of Si*, DFT's layers rebuild the face or react, so their saturation is unsure, and a real face may go on reacting.", "rev-vdW-DF2": {"outcomes": {"50 to 225 °C": "no growth of Ni2Si, with solid C favoured", "250 °C": "unlimited growth, off the film's composition, with solid C favoured", "275 °C": "unlimited growth, off the film's composition, with solid C favoured; the precursor by itself deposits more if its residues can form Ni3C (which is unstable to its elements at 300 °C, and so stands for an impure film)", "300 to 325 °C": "unlimited growth, off the film's composition, with solid C favoured", "350 to 450 °C": "no growth of Ni2Si, with solid C favoured", "475 to 575 °C": "no growth of Ni2Si, with solid C favoured; the precursor by itself deposits more if its residues can form Ni3C (which is unstable to its elements at 300 °C, and so stands for an impure film)", "600 to 650 °C": "no growth of Ni2Si, with solid C favoured"}, "°C": [100, 150, 200, 250, 300, 350, 400], "Ni in a cycle": [0, 0.018, 0.012, 0.35, 0.7, 0, 0.015], "Si in a cycle": [0, 0.037, 0.025, 0.7, 1.4, 0, 0.03], "Ni from the precursor alone, with no sink for its carbon": [0, 0.02, 0.13, 0.64, 0.35, 1.6, 0.48], "Ni from the precursor alone, if its residues can form solids, and its carbon graphite, with no barrier": [0, 0.02, 0.13, 0.7, 0.17, 1.5, 8.3], "still_changing_in_the_last_cycle": "150 to 200, 275 to 350 and 400 °C", "earlier_cycles_that_did_grow_where_the_last_doesn't,_if_ten_or_more": {"225 °C": 23, "350 °C": 45, "375 °C": 12}, "where_the_layer_swings_from_cycle_to_cycle_so_that_the_last_ones'_mean_is_given": "425 °C", "C left in broken ligands by its first dose": [17, 18, 16, 15, 14, 15, 17], "at_225_°C_where_the_cycles_give_no_growth": {"left_on_each_nm2": {"Si*": 15, "CHCC*": 4.2, "CHCHC*": 0.98, "cyclo[CCCHCHCH]*": 0.1}, "most_limiting_step": "Ni(EtCp)2* → Ni(cyclo[C(CHCH3)CHCHCHCH])(EtCp)* + H*, in the dose and purge of Ni(EtCp)2. Its barrier on the bare face is 0.61 eV. Made ten times faster both ways, it raises the growth a few cycles later from 0.034 to 0.38, the most of 32 tried that pile up no residue. Over the last 20 of 200 more cycles the mean growth is 0.18 with that haste, and 0.0057 without."}}, "r²SCAN+rVV10": {"outcomes": {"50 to 625 °C": "no growth of Ni2Si, with solid C favoured", "650 °C": "unlimited growth, off the film's composition, with solid C favoured"}, "°C": [100, 150, 200, 250, 300, 350, 400], "Ni in a cycle": [0, 0, 0, 0, 0.0072, 0.011, 0], "Si in a cycle": [0, 0, 0.0063, 0.0064, 0.015, 0.022, 0], "Ni from the precursor alone, with no sink for its carbon": [0.0061, 0, 0, 0.021, 0, 0, 0], "Ni from the precursor alone, if its residues can form solids, and its carbon graphite, with no barrier": [0.0061, 0, 0, 0.024, 0, 0, 0], "C left in broken ligands by its first dose": [16, 16, 16, 16, 16, 18, 18], "at_400_°C_where_the_cycles_give_no_growth": {"left_on_each_nm2": {"Si*": 15, "CHCC*": 1.5, "CHCHC*": 1.4, "cyclo[C(C)CHCHCHCH]*": 1.1}}}, "optB88-vdW": {"outcomes": {"50 to 200 °C": "no growth of Ni2Si, with solid C favoured", "225 °C": "unlimited growth, off the film's composition, with solid C favoured", "250 to 450 °C": "no growth of Ni2Si, with solid C favoured", "475 to 625 °C": "no growth of Ni2Si, with solid C favoured; the precursor by itself deposits more if its residues can form Ni3C (which is unstable to its elements at 300 °C, and so stands for an impure film)", "650 °C": "unlimited growth, off the film's composition, with solid C favoured; the precursor by itself deposits more if its residues can form Ni3C (which is unstable to its elements at 300 °C, and so stands for an impure film)"}, "°C": [100, 150, 200, 250, 300, 350, 400], "Ni in a cycle": [0, 0.016, 0.12, 0.14, 0, 0, 0], "Si in a cycle": [0.0057, 0.033, 0.24, 0.28, 0, 0, 0], "Ni from the precursor alone, with no sink for its carbon": [0, 0, 0.13, 1.1, 4.0, 2.6, 26], "Ni from the precursor alone, if its residues can form solids, and its carbon graphite, with no barrier": [0, 0, 0.13, 1.1, 4.2, 3.0, 38], "still_changing_in_the_last_cycle": "200 to 300 °C", "earlier_cycles_that_did_grow_where_the_last_doesn't,_if_ten_or_more": {"200 °C": 45, "250 °C": 93, "275 °C": 82, "300 °C": 53, "325 °C": 26, "350 °C": 12}, "C left in broken ligands by its first dose": [18, 18, 18, 16, 14, 14, 12], "at_200_°C_where_the_cycles_give_no_growth": {"left_on_each_nm2": {"Si*": 15, "cyclo[CCCHCHCH]*": 1.3, "CHCC*": 0.95, "cyclo[C(CHCH2)CHCHCHCH]*": 0.92}, "most_limiting_step": "None was confirmed. Making Ni(EtCp)2* → Ni(cyclo[C(CHCH3)CHCHCHCH])(EtCp)* + H* ten times faster both ways raises the growth a few cycles later from 0.12 to 0.36, the most of 29 tried that pile up no residue, but that gain fades. Over the last 20 of 200 more cycles the mean growth is 0.022 with that haste, and 0.05 without. No other step was followed so long."}}, "RPBE": {"outcomes": {"50 to 650 °C": "no growth of Ni2Si"}, "°C": [100, 150, 200, 250, 300, 350, 400], "Ni in a cycle": [0, 0, 0, 0, 0, 0, 0], "Si in a cycle": [0, 0, 0, 0, 0, 0, 0], "Ni from the precursor alone, with no sink for its carbon": [0, 0, 0, 0, 0, 0, 0], "Ni from the precursor alone, if its residues can form solids, and its carbon graphite, with no barrier": [0, 0, 0, 0, 0, 0, 0], "C left in broken ligands by its first dose": [0, 0, 0, 0, 0, 0, 0], "at_400_°C_where_the_cycles_give_no_growth": {"left_on_each_nm2": {"Si*": 15, "C2*": 0.051}, "most_limiting_step": "Ni(EtCp)2* → Ni(cyclo[C(CHCH3)CHCHCHCH])(EtCp)* + H*, in the dose and purge of Ni(EtCp)2. Its barrier on the bare face is 0.57 eV. Made ten times faster both ways, it raises the growth a few cycles later from 0.00068 to 0.0068, the most of 13 tried that pile up no residue. Over the last 20 of 200 more cycles the mean growth is 0.0068 with that haste, and 0.00068 without."}}, "rev-vdW-DF2, if every adsorbate crowds every other": {"50 to 275 °C": "no growth of Ni2Si", "300 to 550 °C": "no growth of Ni2Si, with solid C favoured", "575 °C": "no growth of Ni2Si, with solid C favoured; the precursor by itself deposits more if its residues can form Ni3C (which is unstable to its elements at 300 °C, and so stands for an impure film)", "600 to 650 °C": "no growth of Ni2Si; the precursor by itself deposits more if its residues can form Ni3C (which is unstable to its elements at 300 °C, and so stands for an impure film)"}}, "one_simulated_cycle": {"about": "Cycle 100 of rev-vdW-DF2's simulation at 250 °C, on each nm². Only the largest amounts are given.", "doses": [{"dose": "Ni(EtCp)2", "gases_given_off_less_taken_up": {"H2(g)": 0.89, "cyclo[C(CCH2)CHCHCHCH](g)": 0.49, "Ni(EtCp)2(g)": -0.35, "HCN(g)": 0.098, "cyclo[C(CHCH3)CHCHCHCH](g)": 0.087}, "left_after_its_purge": {"Si*": 15, "CHCC*": 2.2, "CHCHC*": 1.6, "cyclo[CCCHCHCH]*": 0.88, "cyclo[C(CHCH2)CHCHCHCH]*": 0.094, "cyclo[C(C)CHCHCHCH]*": 0.081}, "change_in_solids": {"NiSi2(s)": 0.32, "NiSi(s)": 0.027}}, {"dose": "SiH3N(CH3)2", "gases_given_off_less_taken_up": {"H2(g)": 2.1, "SiH3N(CH3)2(g)": -0.7, "HCN(g)": 0.48, "CH3CCH(g)": 0.15, "cyclo[C(CHCH3)CHCHCHCH](g)": 0.13, "CH3NCH2(g)": 0.12, "cyclo[C(CCH2)CHCHCHCH](g)": 0.0079}, "left_after_its_purge": {"Si*": 15, "CHCC*": 2.2, "CHCHC*": 1.6, "cyclo[CCCHCHCH]*": 0.88, "CN*": 0.098}, "change_in_solids": {"NiSi2(s)": 0.027, "NiSi(s)": -0.027}}], "atoms_still_piling_up_in_each_cycle": {"H": 0.014, "C": 0.011}}, "simulated_window_up_to_400_°C": {"rev-vdW-DF2": "none", "r²SCAN+rVV10": "none", "optB88-vdW": "none", "RPBE": "none", "agreement": "No functional has one.", "rev-vdW-DF2, if every adsorbate crowds every other": "none"}}